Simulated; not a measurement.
{"formula": "KDyO2", "space_group": "R-3m", "property": "electric field gradients and quadrupole couplings", "method": {"name": "r²SCAN", "program": "our DFT code", "known_error": "In our tests on 74 crystals, 83 quadrupole couplings of various elements lay typically 10% from the measured ones, and within 25% four times in five, though small ones can be far off."}, "notes": ["The gradients are for atoms at rest. Vzz is the tensor's principal value of largest size. A coupling is the size of eQVzz/h, for the isotope's tabulated quadrupole moment Q (Stone, IAEA, INDC(NDS)-0833, 2021).", "Any hyperfine field from the 4f moments of Dy is left out.", "The remaining notes are on the crystal's structure and ground state.", "Dy is calculated as trivalent, with its 4f electrons held in the core, so their moment and levels are left out. Its PAW file is pslibrary's, regenerated with an added f projector that was set by agreement with VASP.", "The gap in r²SCAN is usually too narrow, but the 4f levels that are left out, above all Pr's and Tb's, can really lie inside a wide gap, and make the real one narrower still."], "values": {"sites": {"K": {"Vzz_1e21_V_per_m2": -4.07, "asymmetry": 0.0, "Vzz_axis": "along c", "isotope": "39K", "quadrupole_coupling_size_MHz": 5.93, "highest_NQR_line_MHz": 2.96}, "Dy": {"Vzz_1e21_V_per_m2": null}, "O": {"Vzz_1e21_V_per_m2": 0.33, "asymmetry": 0.0, "isotope": "17O", "quadrupole_coupling_size_MHz": 0.203, "highest_NQR_line_MHz": 0.061}}}, "structure": {"cell": {"a": 3.453, "c": 18.583}, "sites": [["K", "3a", 0, 0, 0], ["Dy", "3b", 0, 0, 0.5], ["O", "6c", 0, 0, 0.2287]], "relaxed_in": "r²SCAN", "starting_structure": "a calculated one from the Materials Project"}, "ground_state": {"method": "r²SCAN", "program": "our DFT code", "energy_above_hull_meV_per_atom": 0, "magnetic_order_without_4f_moments": "none"}, "notes_on_the_results": {"notes": ["In 10²¹ V/m², Vzz comes out as +17.4 (asymmetry 0.00) at Dy. That isn't given as a value, since the 4f electrons are frozen as a round shell, which leaves out their own gradient."]}, "run_times": {"this_property": ["Our DFT code, r²SCAN single point with electric field gradients (4 atoms, 578 k-points): 5 s on 4 vCPUs (Intel Xeon)."]}}